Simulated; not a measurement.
{"formula": "NaBa4Sb3O12", "space_group": "Im-3m", "property": "permittivity and refractive index", "units": {}, "notes": ["The starting structure is a measured one from the Crystallography Open Database, with 20 atoms in the primitive cell.", "A method without structure_from relaxed the crystal itself. Its time sums all of its runs on this crystal, with any search of magnetic orders. A method with structure_from starts from that ground state, whose runs its time leaves out, and so does one with relaxed_again_from, which then relaxes the crystal by its own method. Runs on elements and free atoms, which many crystals share, are mostly left out too. Machines differ, so like runs' times can differ severalfold. K-points are counted before symmetry."], "notes_on_several_methods": [{"methods": ["B3LYP", "HSE06", "HSE06+D3", "HSEsol", "PBE0", "r²SCAN0", "r²SCANh"], "note": "The force constants come from a coarser k-mesh than usual, and are corrected by the change that r²SCAN shows between the two."}], "calculated": {"the local density approximation": [{"method": "LDA", "program": "our DFT code", "structure_from": "LDA", "calculation": "the dielectric response", "qualified_as": {"refractive index": "of the electrons alone, at long wavelengths", "birefringence": "of the electrons alone, at long wavelengths; in size"}, "values": {"static permittivity": 23.4, "electronic permittivity": 4.37, "refractive index": 2.09, "birefringence": 0.0}, "vCPU_hours": 0.51, "longest_run": "Our DFT code, LDA DFPT Γ-point phonons, permittivity and Born charges with their ground state (20 atoms, 4×4×4 k-mesh, 6×6×6 k-mesh for the field's response in a reduced basis): 1.9 min on 16 vCPUs (Intel Xeon)"}], "GGAs": [{"method": "BLYP", "program": "our DFT code", "structure_from": "BLYP", "calculation": "the dielectric response", "qualified_as": {"refractive index": "of the electrons alone, at long wavelengths", "birefringence": "of the electrons alone, at long wavelengths; in size"}, "caution": "Some of these results are doubtful; see the notes after them.", "values": {"static permittivity": 44.9, "electronic permittivity": 4.41, "refractive index": 2.1, "birefringence": 0.0}, "vCPU_hours": 1.1, "longest_run": "Our DFT code, BLYP DFPT Γ-point phonons, permittivity and Born charges with their ground state (20 atoms, 5×5×5 k-mesh, 6×6×6 k-mesh for the field's response in a reduced basis): 4.0 min on 16 vCPUs (AMD EPYC)", "notes_on_the_results": {"notes": ["In BLYP, whose gaps are usually too narrow, the least direct gap is only 1.40 eV, so the index and the figures that follow from it may be too large."]}}, {"method": "PBE", "program": "our DFT code", "structure_from": "PBE", "calculation": "the dielectric response", "qualified_as": {"refractive index": "of the electrons alone, at long wavelengths", "birefringence": "of the electrons alone, at long wavelengths; in size"}, "values": {"static permittivity": 32.9, "electronic permittivity": 4.41, "refractive index": 2.1, "birefringence": 0.0}, "vCPU_hours": 0.81, "longest_run": "Our DFT code, PBE DFPT Γ-point phonons, permittivity and Born charges with their ground state (20 atoms, 4×4×4 k-mesh, 6×6×6 k-mesh for the field's response in a reduced basis): 3.0 min on 16 vCPUs (Intel Xeon)"}, {"method": "PBEsol", "program": "our DFT code", "structure_from": "PBEsol", "calculation": "the dielectric response", "qualified_as": {"refractive index": "of the electrons alone, at long wavelengths", "birefringence": "of the electrons alone, at long wavelengths; in size"}, "values": {"static permittivity": 26.8, "electronic permittivity": 4.42, "refractive index": 2.1, "birefringence": 0.0}, "vCPU_hours": 0.71, "longest_run": "Our DFT code, PBEsol DFPT Γ-point phonons, permittivity and Born charges with their ground state (20 atoms, 4×4×4 k-mesh, 6×6×6 k-mesh for the field's response in a reduced basis): 2.7 min on 16 vCPUs (Intel Xeon)"}, {"method": "revPBE", "program": "our DFT code", "structure_from": "revPBE", "calculation": "the dielectric response", "qualified_as": {"refractive index": "of the electrons alone, at long wavelengths", "birefringence": "of the electrons alone, at long wavelengths; in size"}, "values": {"static permittivity": 41.3, "electronic permittivity": 4.41, "refractive index": 2.1, "birefringence": 0.0}, "vCPU_hours": 0.4, "longest_run": "Our DFT code, revPBE DFPT Γ-point phonons, permittivity and Born charges with their ground state (20 atoms, 4×4×4 k-mesh, 6×6×6 k-mesh for the field's response in a reduced basis): 89 s on 16 vCPUs (AMD EPYC)"}, {"method": "RPBE", "program": "our DFT code", "structure_from": "RPBE", "calculation": "the dielectric response", "qualified_as": {"refractive index": "of the electrons alone, at long wavelengths", "birefringence": "of the electrons alone, at long wavelengths; in size"}, "values": {"static permittivity": 45.1, "electronic permittivity": 4.41, "refractive index": 2.1, "birefringence": 0.0}, "vCPU_hours": 0.79, "longest_run": "Our DFT code, RPBE DFPT Γ-point phonons, permittivity and Born charges with their ground state (20 atoms, 4×4×4 k-mesh, 6×6×6 k-mesh for the field's response in a reduced basis): 3.0 min on 16 vCPUs (Intel Xeon)"}], "GGAs with dispersion forces": [{"method": "PBE+D3", "program": "our DFT code", "structure_from": "PBE+D3", "calculation": "the dielectric response", "qualified_as": {"refractive index": "of the electrons alone, at long wavelengths", "birefringence": "of the electrons alone, at long wavelengths; in size"}, "values": {"static permittivity": 26.8, "electronic permittivity": 4.38, "refractive index": 2.09, "birefringence": 0.0}, "vCPU_hours": 1.1, "longest_run": "Our DFT code, PBE+D3 DFPT Γ-point phonons, permittivity and Born charges with their ground state (20 atoms, 4×4×4 k-mesh, 6×6×6 k-mesh for the field's response in a reduced basis): 4.0 min on 16 vCPUs (Intel Xeon)"}, {"method": "revPBE+D3", "program": "our DFT code", "structure_from": "revPBE+D3", "calculation": "the dielectric response", "qualified_as": {"refractive index": "of the electrons alone, at long wavelengths", "birefringence": "of the electrons alone, at long wavelengths; in size"}, "values": {"static permittivity": 26.7, "electronic permittivity": 4.35, "refractive index": 2.09, "birefringence": 0.0}, "vCPU_hours": 0.34, "longest_run": "Our DFT code, revPBE+D3 DFPT Γ-point phonons, permittivity and Born charges with their ground state (20 atoms, 4×4×4 k-mesh, 6×6×6 k-mesh for the field's response in a reduced basis): 76 s on 16 vCPUs (AMD EPYC)"}], "meta-GGAs": [{"method": "r²SCAN", "program": "our DFT code", "structure_from": "r²SCAN", "calculation": "the dielectric response", "qualified_as": {"refractive index": "of the electrons alone, at long wavelengths", "birefringence": "of the electrons alone, at long wavelengths; in size"}, "values": {"static permittivity": 23.1, "electronic permittivity": 3.98, "refractive index": 2.0, "birefringence": 0.0}, "vCPU_hours": 2.1, "longest_run": "Our DFT code, r²SCAN DFPT Γ-point phonons, permittivity and Born charges with their ground state (20 atoms, 4×4×4 k-mesh, 4×4×4 k-mesh for the field's response in a reduced basis): 7.9 min on 16 vCPUs (Intel Xeon)"}, {"method": "r²SCAN", "program": "VASP 6.6.1", "structure_from": "r²SCAN", "calculation": "the dielectric response", "qualified_as": {"refractive index": "of the electrons alone, at long wavelengths", "birefringence": "of the electrons alone, at long wavelengths; in size"}, "notes": ["VASP calculated the response to a field from finite fields, and the vibrations at Γ from displacements in r²SCAN, for the crystal as our DFT code relaxed it."], "values": {"static permittivity": 22.7, "electronic permittivity": 3.98, "refractive index": 1.99, "birefringence": 0.0}}, {"method": "r²SCAN", "program": "our DFT code", "structure_from": "r²SCAN+rVV10", "calculation": "the dielectric response", "qualified_as": {"refractive index": "of the electrons alone, at long wavelengths", "birefringence": "of the electrons alone, at long wavelengths; in size"}, "values": {"electronic permittivity": 3.98, "refractive index": 2.0, "birefringence": 0.0}, "vCPU_hours": 2.5, "longest_run": "Our DFT code, r²SCAN+rVV10 finite-difference Γ-point phonons with their ground state (20 atoms, 4×4×4 k-mesh): 8.2 min on 16 vCPUs (Intel Xeon)", "time_is_shared_with": ["r²SCAN+rVV10"]}, {"method": "r²SCAN", "program": "our DFT code", "structure_from": "r²SCAN+D4", "calculation": "the dielectric response", "qualified_as": {"refractive index": "of the electrons alone, at long wavelengths", "birefringence": "of the electrons alone, at long wavelengths; in size"}, "values": {"electronic permittivity": 3.98, "refractive index": 2.0, "birefringence": 0.0}, "vCPU_hours": 1.1, "longest_run": "Our DFT code, r²SCAN DFPT permittivity and Born charges with their ground state (20 atoms, 4×4×4 k-mesh, 4×4×4 k-mesh for the field's response in a reduced basis): 3.0 min on 16 vCPUs (AMD EPYC)", "time_is_shared_with": ["r²SCAN+D4"]}, {"method": "r²SCAN+D3", "program": "our DFT code", "structure_from": "r²SCAN+D3", "calculation": "the dielectric response", "qualified_as": {"refractive index": "of the electrons alone, at long wavelengths", "birefringence": "of the electrons alone, at long wavelengths; in size"}, "values": {"static permittivity": 21.4, "electronic permittivity": 3.98, "refractive index": 1.99, "birefringence": 0.0}, "vCPU_hours": 2.1, "longest_run": "Our DFT code, r²SCAN+D3 DFPT Γ-point phonons, permittivity and Born charges with their ground state (20 atoms, 4×4×4 k-mesh, 4×4×4 k-mesh for the field's response in a reduced basis): 7.8 min on 16 vCPUs (Intel Xeon)"}, {"method": "r²SCAN+D4", "program": "our DFT code", "structure_from": "r²SCAN+D4", "calculation": "the dielectric response", "values": {"static permittivity": 22.0}, "vCPU_hours": 1.1, "longest_run": "Our DFT code, r²SCAN DFPT permittivity and Born charges with their ground state (20 atoms, 4×4×4 k-mesh, 4×4×4 k-mesh for the field's response in a reduced basis): 3.0 min on 16 vCPUs (AMD EPYC)", "time_is_shared_with": ["r²SCAN"]}, {"method": "r²SCAN+rVV10", "program": "our DFT code", "structure_from": "r²SCAN+rVV10", "calculation": "the dielectric response", "values": {"static permittivity": 21.0}, "vCPU_hours": 2.5, "longest_run": "Our DFT code, r²SCAN+rVV10 finite-difference Γ-point phonons with their ground state (20 atoms, 4×4×4 k-mesh): 8.2 min on 16 vCPUs (Intel Xeon)", "time_is_shared_with": ["r²SCAN"]}], "hybrid functionals": [{"method": "B3LYP", "program": "our DFT code", "structure_from": "B3LYP", "calculation": "the dielectric response", "qualified_as": {"refractive index": "of the electrons alone, at long wavelengths", "birefringence": "of the electrons alone, at long wavelengths; in size"}, "values": {"static permittivity": 33.7, "electronic permittivity": 3.81, "refractive index": 1.95, "birefringence": 0.0}, "vCPU_hours": 6.4, "longest_run": "Our DFT code, B3LYP DFPT Γ-point phonons with their ground state (20 atoms, 3×3×3 k-mesh): 8.6 min on 32 vCPUs (AMD EPYC)"}, {"method": "HSE06", "program": "our DFT code", "structure_from": "HSE06", "calculation": "the dielectric response", "qualified_as": {"refractive index": "of the electrons alone, at long wavelengths", "birefringence": "of the electrons alone, at long wavelengths; in size"}, "values": {"static permittivity": 26.9, "electronic permittivity": 3.79, "refractive index": 1.95, "birefringence": 0.0}, "vCPU_hours": 9.2, "longest_run": "Our DFT code, HSE06 DFPT Γ-point phonons with their ground state (20 atoms, 3×3×3 k-mesh): 11 min on 32 vCPUs (AMD EPYC)"}, {"method": "HSE06+D3", "program": "our DFT code", "structure_from": "HSE06+D3", "calculation": "the dielectric response", "qualified_as": {"refractive index": "of the electrons alone, at long wavelengths", "birefringence": "of the electrons alone, at long wavelengths; in size"}, "values": {"static permittivity": 21.2, "electronic permittivity": 3.79, "refractive index": 1.95, "birefringence": 0.0}, "vCPU_hours": 4.8, "longest_run": "Our DFT code, HSE06+D3 DFPT Γ-point phonons with their ground state (20 atoms, 3×3×3 k-mesh): 5.5 min on 32 vCPUs (AMD EPYC)"}, {"method": "HSEsol", "program": "our DFT code", "structure_from": "HSEsol", "calculation": "the dielectric response", "qualified_as": {"refractive index": "of the electrons alone, at long wavelengths", "birefringence": "of the electrons alone, at long wavelengths; in size"}, "values": {"static permittivity": 23.3, "electronic permittivity": 3.82, "refractive index": 1.95, "birefringence": 0.0}, "vCPU_hours": 5.3, "longest_run": "Our DFT code, HSEsol DFPT Γ-point phonons with their ground state (20 atoms, 3×3×3 k-mesh): 6.2 min on 32 vCPUs (AMD EPYC)"}, {"method": "PBE0", "program": "our DFT code", "structure_from": "PBE0", "calculation": "the dielectric response", "qualified_as": {"refractive index": "of the electrons alone, at long wavelengths", "birefringence": "of the electrons alone, at long wavelengths; in size"}, "values": {"static permittivity": 26.4, "electronic permittivity": 3.78, "refractive index": 1.94, "birefringence": 0.0}, "vCPU_hours": 8.0, "longest_run": "Our DFT code, PBE0 DFPT Γ-point phonons with their ground state (20 atoms, 3×3×3 k-mesh): 7.8 min on 32 vCPUs (AMD EPYC)"}, {"method": "r²SCAN0", "program": "our DFT code", "structure_from": "r²SCAN0", "calculation": "the dielectric response", "qualified_as": {"refractive index": "of the electrons alone, at long wavelengths", "birefringence": "of the electrons alone, at long wavelengths; in size"}, "values": {"static permittivity": 21.4, "electronic permittivity": 3.62, "refractive index": 1.9, "birefringence": 0.0}, "vCPU_hours": 9.0, "longest_run": "Our DFT code, r²SCAN0 DFPT Γ-point phonons with their ground state (20 atoms, 3×3×3 k-mesh): 10 min on 32 vCPUs (AMD EPYC)"}, {"method": "r²SCANh", "program": "our DFT code", "structure_from": "r²SCANh", "calculation": "the dielectric response", "qualified_as": {"refractive index": "of the electrons alone, at long wavelengths", "birefringence": "of the electrons alone, at long wavelengths; in size"}, "values": {"static permittivity": 22.3, "electronic permittivity": 3.81, "refractive index": 1.95, "birefringence": 0.0}, "vCPU_hours": 7.5, "longest_run": "Our DFT code, r²SCANh DFPT Γ-point phonons with their ground state (20 atoms, 3×3×3 k-mesh): 8.3 min on 32 vCPUs (AMD EPYC)"}]}}